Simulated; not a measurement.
{"formula": "CsMn3O6", "space_group": "C2/m", "property": "orbital make-up of the electronic states", "method": {"name": "r²SCAN+U (U = 1.7 eV on Mn), with Löwdin's projections of the states", "program": "our DFT code", "known_error": "In our tests on eleven compounds of Cr to Ni, VASP's U, which acts on other orbitals than our DFT code's, gave the d states 1 to 9 points more of the valence edge, in one made the lowest empty state another band's, and moved the d states' centre up by up to 0.4 eV and the anion's p down by up to 0.6 in the five where those were compared, while another choice of orbitals often changes a share by 10 to 60% of itself."}, "notes": ["Our DFT code projects the states on free atoms' orbitals, made orthogonal by Löwdin's method, and our own script averages over energy, so counts and shares are approximate.", "A shell's centre is the mean energy of the middle 80% of its filled states, over all its element's atoms, and its marks are the means around their 10% and 90% points. Its count includes its share of the bonds, so a formally empty shell has one too.", "What a shell has below the lowest energy that is counted, as in the 2s bands of N, O and F, is left out, so its count can be short.", "Energies are from the valence-band top, and states are counted down to −12 eV, or −17 for Cs 5p. A shell may have gaps between its marks, so its centre is a mean and needn't be a level. Weight in a distant band can pull a mark far out, and the centre too.", "The U lowers the filled states of the shell that it acts on and raises the empty ones, so these figures depend on its size.", "The shares of the highest filled and the lowest empty state are means over any states that are degenerate with them. Those within 0.3 eV can differ, since a flatter band nearby can outweigh that state.", "The rest of the states lies in shells that aren't named, such as most elements' outer s, or in no orbital, as between the atoms. Most metals' empty p shells aren't projected on, so their neighbours' counts and shares take in part of that weight.", "The empty d shell of Cs isn't projected on, so the other atoms' shares take in part of that weight.", "These states are calculated without spin–orbit coupling, which would split Cs 5p.", "The remaining notes are on the crystal's structure and ground state.", "In our tests on oxides, the gap in r²SCAN with a U missed measured ones by 0.5 eV on average, and was about as often too wide as too narrow.", "r²SCAN+U can choose the wrong magnetic order, or give one to a crystal that really has none."], "caution": "The crystal's structure or ground state is in some doubt; see the notes after the results.", "values": {"filled_shells": {"Cs 5p": {"electrons_per_atom": 6.0, "centre_eV": -7.99, "lower_mark_eV": -8.1, "upper_mark_eV": -7.0}, "Mn 3d": {"electrons_per_atom": 4.8, "centre_eV": -4.66, "lower_mark_eV": -6.8, "upper_mark_eV": -2.1}, "O 2p": {"electrons_per_atom": 5.0, "centre_eV": -3.98, "lower_mark_eV": -6.4, "upper_mark_eV": -2.0}}, "shares_within_0.3_eV_of_the_valence_band_top_percent": {"Mn 3d": 49, "O 2p": 48, "the rest": 3}, "shares_within_0.3_eV_of_the_conduction_band_bottom_percent": {"Mn 3d": 63, "O 2p": 30, "the rest": 6}, "shares_of_the_highest_filled_state_percent": {"O 2p": 51, "Mn 3d": 46, "the rest": 3}, "shares_of_the_lowest_empty_state_percent": {"Mn 3d": 66, "O 2p": 27, "the rest": 7}}, "structure": {"cell": {"a": 4.96, "b": 8.817, "c": 7.288, "beta": 103.25}, "sites": [["Cs", "2a", 0, 0, 0], ["Mn", "2d", 0, 0.5, 0.5], ["Mn", "4h", 0, 0.1687, 0.5], ["O", "4i", 0.2102, 0, 0.6339], ["O", "8j", 0.2238, 0.3221, 0.6415]], "relaxed_in": "r²SCAN+U (U = 1.7 eV on Mn)", "starting_structure": "a calculated one, made by putting other elements into a structure from the Materials Project or the Crystallography Open Database and relaxing it with the learned potential PET-OMat"}, "ground_state": {"method": "r²SCAN+U", "program": "our DFT code", "energy_above_hull_meV_per_atom": 0, "magnetic_order": "antiferromagnetic"}, "notes_on_the_results": {"notes": ["The highest energy at which Cs 5p holds most of the states is −7.84 eV, and the next band begins 0.30 eV above that.", "The remaining notes are on the crystal's structure and ground state.", "The electrons with a U may settle in several states, and this is the lowest that a search found in this cell."]}, "run_times": {"this_property": ["Our DFT code, r²SCAN+U single point with density of states (20 atoms, 96 k-points, 704-point k-mesh for the density of states, spin-polarised): 2.0 min on 16 vCPUs (Intel Xeon)."]}}